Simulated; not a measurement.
{"formula": "Sb2Te2S", "space_group": "R-3m", "property": "point defect", "of": {"defect": "Sn on Sb's site"}, "method": {"name": "HSE06 supercell at one k-point, with the atoms held where r²SCAN+rVV10 left them after a search in PBEsol, and corrected for its size", "program": "VASP 6.6.1, with our DFT code for the band gap and the permittivities, and pydefect 0.10.1 for the correction", "known_error": "Twenty donors' levels were 0.13 eV from measured ones on average, but the eight deeper than 0.1 eV were 0.3 off and the worst 1.2."}, "notes": ["Charges from +1 to −1 were calculated, in a supercell of 50 atoms whose images lie 11.0 Å apart. There, at one mean-value k-point, away from Γ, VASP relaxed seven defect structures with PBEsol, and then, with r²SCAN+rVV10, the best at each charge that the defect held. A relaxation stops, often at its first step in the second functional, once it is predicted to gain under 4 meV more in the first or 8 meV in the second, and that gain is counted. One that runs out of steps may have up to 50 meV left. The size correction (after Kumagai and Oba) uses a static permittivity of 17 to 156 by axis, from our DFT code's perturbation theory with r²SCAN. That functional gives this crystal a direct gap of only 0.30 eV, so the permittivity is a rough one, from a coarse k-mesh that avoids the points of high symmetry.", "Only the nearest neighbours are listed, so longer bonds may be left out.", "The remaining notes are on the crystal's structure and ground state.", "Without spin–orbit coupling, a narrow gap in r²SCAN+rVV10 of a compound of Sb, Te, Hg or Tl can be too wide as well as too narrow.", "With spin–orbit coupling a gap in r²SCAN+rVV10 is usually too narrow, so it needn't be nearer the real one than the gap without."], "caution": "Some of these results are doubtful; see the notes after them.", "structure": {"cell": {"a": 4.156, "c": 30.055}, "sites": [["Sb", "6c", 0, 0, 0.3887], ["Te", "6c", 0, 0, 0.2199], ["S", "3a", 0, 0, 0]], "relaxed_in": "r²SCAN+rVV10", "starting_structure": "a calculated one from the Alexandria database"}, "values": {"host_band_gap_eV": 0.46}, "ground_state": {"method": "r²SCAN+rVV10", "program": "our DFT code", "energy_above_hull_meV_per_atom": 2, "magnetic_order": "none"}, "notes_on_the_results": {"notes": ["VASP then ran HSE06 on three of the defect's structures and on the perfect cell, with the atoms held. Those are the states that were stable in r²SCAN or might become so, and the hybrid hasn't tested any other charge. The valence-band top is the perfect cell's highest level, moved by r²SCAN's step from its k-point to the true top, and the gap of 0.5 eV is HSE06's by our DFT code. Spin–orbit coupling is left out, and may narrow that gap by up to a few tenths of an eV.", "A charge of +1 isn't counted, since its last carriers are probably the band's own, which only so small a cell holds near the defect.", "As the Fermi level rises through the gap, the defect's charge seems to go from +1 to −1. (+1/−1) isn't settled, and came out 0.03 eV above the valence-band top and 0.43 eV below the conduction-band bottom. It takes more than one electron at once, but there the charge 0 lies 0.03 eV higher by a hydrogen-like estimate, so near that a negative U isn't shown.", "Counting from the valence-band top, the study from r²SCAN+rVV10's energies, in the same gap, has (0/−1) shallow, under 0.01 eV from the valence-band top by a hydrogen-like model.", "At a charge of −1, it has 3 S at 2.95 to 2.97 Å and 3 Te at 3.05 Å, where Sb had 3 S at 2.92 Å and 3 Te at 2.97 Å. At a charge of +1, it has 3 S at 2.71 to 2.74 Å and 3 Te at 2.95 to 2.98 Å, where Sb had 3 S at 2.92 Å and 3 Te at 2.97 Å."]}, "run_times": {"this_property": ["Our DFT code, r²SCAN single point, 2 runs (5 atoms): 6 s (100 k-points) and 8 s (338 k-points) on 4 vCPUs (AMD EPYC).", "Our DFT code, r²SCAN single point with band energies, 4 runs (5 atoms): from 4 s (121 k-points, bands at 4 k-points) to 7 s (169 k-points, bands at 88 k-points) on 4 vCPUs (AMD EPYC), summing to 23 s.", "Our DFT code, HSE06 single point with band energies (5 atoms, 100 k-points, bands at 4 k-points): 38 s on 16 vCPUs (AMD EPYC).", "Our DFT code, r²SCAN DFPT permittivity and Born charges with their ground state (5 atoms, 64 k-points): 3.6 min on 4 vCPUs (AMD EPYC).", "Our DFT code, r²SCAN DFPT Γ-point phonons with their ground state (5 atoms, 64 k-points): 7.0 min on 4 vCPUs (AMD EPYC).", "pydefect, finite-size charge corrections, 8 runs: 2 to 4 s each on 4 vCPUs (AMD EPYC), summing to 26 s.", "Its runs, timed or not, include those on the perfect crystal, and the semilocal search for the defect's structures."]}}